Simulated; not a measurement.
{"formula": "Tl3AgNp2S6", "space_group": "C2/m", "property": "electric field gradients and quadrupole couplings", "method": {"name": "r²SCAN+rVV10", "program": "dft", "known_error": "In our tests on 74 crystals, none a known magnet or with a U, 83 quadrupole couplings lay typically 10% from the measured ones, but small ones can be far off, and in four salts with nearly degenerate d orbitals Fe's Mössbauer splittings were mostly 1.6 to 3 times too large."}, "notes": ["The gradients are for atoms at rest. Vzz is the tensor's principal value of largest size. A coupling is the size of eQVzz/h, for the isotope's tabulated quadrupole moment Q (Stone, IAEA, INDC(NDS)-0833, 2021). A site's number counts its element's sites in the structure's order.", "Spin–orbit coupling is left out, which can move the gradients at and beside Tl and Np. In our tests it moved some heavy elements' by next to nothing, and Bi's in Bi₂Se₃ by over half.", "We haven't compared a gradient at Tl1 and Tl2 with measurement, so the known error doesn't cover it.", "The gradients are those of the magnetic state, whose order, uneven filling of the orbitals or slight distortion can give a site a gradient or an asymmetry that the structure's symmetry forbids. Where it makes a site's atoms differ, the largest is given. An NQR line leaves out the hyperfine field of that order, which would split it.", "The remaining notes are on the crystal's structure and ground state.", "A partly filled 5f shell has several states in r²SCAN, and a calculation can end in one that is up to 0.1 eV per atom above the lowest, with another gap and another ranking of the magnetic orders.", "The ground state's moments on neptunium are the spins alone, without the orbital moments that spin–orbit coupling brings. The real moments on neptunium, and their order, may be quite different, or they may vanish.", "r²SCAN puts the filled 5f levels of neptunium too high and the empty ones too low, so the real gap may be much wider than r²SCAN's.", "r²SCAN+rVV10 can choose the wrong magnetic order, or give one to a crystal that really has none."], "values": {"sites": {"Tl1": {"Vzz_1e21_V_per_m2": -10.5, "asymmetry": 0.1}, "Tl2": {"Vzz_1e21_V_per_m2": -7.46, "asymmetry": 0.61}, "Ag": {"Vzz_1e21_V_per_m2": -3.35, "asymmetry": 0.49}, "Np": {"Vzz_1e21_V_per_m2": null}, "S1": {"Vzz_1e21_V_per_m2": 2.97, "asymmetry": 0.52, "Vzz_axis": "at 85° to its shortest bond (to Np)", "isotope": "33S", "quadrupole_coupling_size_MHz": 4.98, "highest_NQR_line_MHz": 2.6}, "S2": {"Vzz_1e21_V_per_m2": 2.45, "asymmetry": 0.8, "Vzz_axis": "at 75° to its shortest bond (to Np)", "isotope": "33S", "quadrupole_coupling_size_MHz": 4.1, "highest_NQR_line_MHz": 2.26}}}, "structure": {"cell": {"a": 6.846, "b": 11.968, "c": 7.778, "beta": 106.5}, "sites": [["Tl", "2a", 0, 0, 0], ["Tl", "4g", 0, 0.3423, 0], ["Ag", "2d", 0, 0.5, 0.5], ["Np", "4h", 0, 0.1672, 0.5], ["S", "4i", 0.2195, 0, 0.6931], ["S", "8j", 0.2461, 0.3217, 0.7088]], "relaxed_in": "r²SCAN+rVV10", "starting_structure": "a calculated one from the Alexandria database"}, "ground_state": {"method": "r²SCAN+rVV10", "program": "dft", "energy_above_hull_meV_per_atom": 25, "magnetic_order": "antiferromagnetic"}, "notes_on_the_results": {"notes": ["In 10²¹ V/m², Vzz comes out as −1.41 (asymmetry 0.45) at Np. That isn't given as a value, since the f shell may be partly filled, and this calculation can't be relied on for which of its orbitals are filled.", "By Löwdin's projections, S1's p orbital along the axis of Vzz holds 1.54 electrons, and the two across it 1.52 each on average; S2's p orbital along the axis of Vzz holds 1.53 electrons, and the two across it 1.52 each on average. These counts move charge from anions to cations, so they compare only between sites with like neighbours, and to about 0.03 electron. In our tests an imbalance of under 0.2 electron followed the gradient poorly."]}, "run_times": {"this_property": ["r²SCAN+rVV10 single point with electric field gradients (24 atoms, 80 k-points, spin-polarised): 14 min on 16 vCPUs (Intel Xeon).", "r²SCAN+rVV10 single point (24 atoms, 80 k-points, spin-polarised): 17 min on 16 vCPUs (Intel Xeon).", "Together these used 8.1 vCPU-hours."]}}